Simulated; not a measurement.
{"formula": "MnPd6Cu2", "space_group": "C2/m", "property": "magnetocrystalline anisotropy and orbital moments", "method": {"name": "r²SCAN with spin–orbit coupling, in the projected form, by second variation, summed by tetrahedra", "program": "dft", "known_error": "On 20 ferromagnetic metals in our tests, given their measured structures and orders, it had the measured easy direction for 16 and the anisotropy constant within a factor of two for 10, but another order can reverse its sign. r²SCAN has no unique form for spins that can tilt. On 60 random magnets with small cells, in the DFT code but with smearing, older PAW data and coarser k-meshes, the spin–orbit part in its multicollinear form, which we trust less, differed from the projected form's by a median of 21%, and had the other sign for 6. In the projected form, second variation came within 10% of self-consistent runs for 56 of the 58 of those that had both."}, "notes": ["The anisotropy field is 2K/M, the magnetic hardness is √(K/μ₀M²), and the bound on the energy product is for a coercivity as large as that field.", "The anisotropy is for 0 K, and includes the dipolar energy. We haven't tested the orbital moments against measurements.", "An element's sites are numbered as they come in the structure.", "The remaining notes are on the crystal's structure and ground state.", "A non-collinear magnetic order, of which none was calculated, may be lower.", "r²SCAN can give a metal moments that are too large, or that the real one lacks, and can choose the wrong order."], "values": {"anisotropy_constant_MJ_per_m3": 0.52, "anisotropy_energy_meV_per_magnetic_atom": 0.42, "easy_axis": "[0.34 0 1]", "hard_axis": "[1 0 −0.10]", "direction_is_clear_of_the_k_point_error": true, "anisotropy_field_T": 2.7, "magnetic_hardness_parameter": 1.69, "bound_on_the_energy_product_kJ_per_m3": 45, "spin_magnetisation_T": 0.48, "orbital_moments_μB": {"spins along [0.34 0 1]": {"Mn": 0.013, "Pd1": 0.021, "Pd2": 0.015, "Pd3": 0.011, "Cu": 0.002}, "spins along b": {"Mn": 0.017, "Pd1": 0.01, "Pd2": 0.016, "Pd3": 0.013, "Cu": 0.003}}}, "structure": {"cell": {"a": 8.432, "b": 3.9, "c": 8.071, "beta": 105.78}, "sites": [["Mn", "2a", 0, 0, 0], ["Pd", "4i", 0.0018, 0, 0.325], ["Pd", "4i", 0.3329, 0, 0.4439], ["Pd", "4i", 0.3362, 0, 0.1069], ["Cu", "4i", 0.3277, 0, 0.7742]], "relaxed_in": "r²SCAN", "starting_structure": "a calculated one from the Alexandria database"}, "ground_state": {"method": "r²SCAN", "program": "dft", "energy_above_hull_meV_per_atom": 24, "magnetic_order": "ferromagnetic"}, "notes_on_the_results": {"notes": ["Spin–orbit coupling is added to the collinear state by second variation. In r²SCAN the spin moments within atomic spheres are Mn 4.09, Pd1 0.17, Pd2 0.15, Pd3 0.19, Cu 0.03 μB.", "The easiest direction is [0.34 0 1]. Spins along b cost 0.42 meV per magnetic atom more, and along [1 0 −0.10], the hardest, 0.57. The barrier between the first two is K = 0.52 MJ/m³, to within about 0.10 from the k-points and how they are summed.", "In meV per magnetic atom, the energy along b less that along [0.34 0 1] is made of +0.307 from spin–orbit coupling in second variation with smearing, +0.161 from removing the smearing and −0.053 from the dipolar fields between the atoms (without a sample's shape). Half the change in each element's spin–orbit energy is Mn −0.077, Pd +0.353, Cu +0.016. That splits what two elements cause together equally between them, and would add up to the first part if second order were exact. The shares leave out what removing the smearing adds, so they are at best a rough guide to which element causes the anisotropy.", "Orbital moments are means over a site's atoms, projected on orthogonalised (Löwdin) atomic orbitals, in second variation, and positive where parallel to the atom's spin.", "The dipolar part is summed over the spin density of the run without spin–orbit coupling. It leaves out each atom's field on itself, taking an atom to be all the points that lie nearest to it.", "In its projected form, r²SCAN sees the spin density only along the direction that is being tested, so a tilt of the spins away from that direction has no exchange field.", "The finest k-mesh has 8,100 points. The directions' energies are summed on it by tetrahedra, which have no smearing but converge more slowly with the k-mesh. The density, the spin and orbital moments and the elements' shares have a Gaussian smearing of 0.1 eV. The PAW data and the cutoff, of 528 eV, are the defaults of the DFT code."]}, "run_times": {"this_property": ["r²SCAN single point (9 atoms, 300 k-points, spin-polarised): 48 s on 8 vCPUs (Intel Xeon).", "NumPy and SciPy, dipolar sum over the spin density: 7 s on 8 vCPUs (Intel Xeon).", "r²SCAN single point with force-theorem magnetic anisotropy, continued from the converged state, 3 runs (9 atoms, 300 k-points, spin-polarised): from 2.2 min to 24 min (8,100-point k-mesh for the non-self-consistent bands) on 8 vCPUs (Intel Xeon), summing to 38 min.", "Together these used 5.2 vCPU-hours."]}}